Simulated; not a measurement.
{"formula": "CaAu8Sn3", "space_group": "R3m", "property": "relaxed structure and formation energy", "method": {"name": "r²SCAN", "program": "dft", "known_error": "On alloys and other crystals with few anions or none in our tests, it missed measured formation enthalpies by 0.05 eV per atom and volumes by 1.5% on average. Its competing phases and elements may have used any of our builds. Put on one zero, their energies agreed within 0.13 meV per atom in nine of ten, but about one magnetic run in fifty ended in another state."}, "notes": ["A learned potential took the relaxation's first steps, and DFT finished it. No distortion of lower symmetry was looked for, except any that an order of spins or orbitals brings, so the crystal may be unstable against one.", "The values with spin–orbit coupling rest on a further run, with no atom moved. All the others leave it out.", "The hull is built from a list of measured and predicted phases of these elements, in the same method. Most of those were relaxed by a learned potential and then loosely by DFT, which in a few left the potential's cell as it was.", "In our tests the cohesive energies of 22 transition metals missed by 0.4 eV per atom on average, and a compound carries its elements' errors in proportion.", "The states at the Fermi level are averaged over about 0.1 eV.", "A label such as Au1 counts that element's sites, in the structure's order.", "The formation energy is relative to fcc Ca, fcc Au and grey Sn.", "Our list of phases has no other structure of this formula, so none was compared.", "r²SCAN puts grey tin, the reference for Sn, about 0.1 eV per atom too far below white tin, the metal (against the real difference in Mehl et al., arXiv:2010.07168). So a metal's formation energy can be about 0.1 eV too high for each Sn atom, as our fit to measured intermetallics also finds, with a wide scatter. That changes its energy above the hull only where elemental Sn is a competing phase."], "values": {"formation_energy_eV_per_atom": -0.174, "energy_above_hull_meV_per_atom": 112, "cohesive_energy_eV_per_atom": 3.44, "band_gap_eV": 0.0, "states_at_fermi_level_per_eV_per_atom": 0.28, "unenhanced_sommerfeld_coefficient_mJ_per_K2_per_mol_of_atoms": 0.65, "density_g_per_cm3": 13.13, "volume_Å3_per_atom": 20.78, "magnetic_order": "none", "formation_energy_with_spin_orbit_eV_per_atom": -0.173, "band_gap_with_spin_orbit_eV": 0.0, "states_at_fermi_level_with_spin_orbit_per_eV_per_atom": 0.29, "dimensions_of_bonding": 3, "is_polar": true, "nearest_neighbours_Å": {"Au–Au": 2.78, "Au–Sn": 3.13, "Ca–Au": 3.25}, "neighbours": {"Ca": "12 Au (6 at 3.25, 3 at 3.28 and 3 at 3.30 Å) and 4 Sn at 3.55 Å", "Au1": "6 Au (3 at 2.82 and 3 at 2.84 Å) and 6 Sn at 3.26 Å [icosahedron]", "Au2": "6 Au (3 at 2.78 and 3 at 2.80 Å), 3 Ca at 3.28 Å and 3 Sn at 3.34 Å [icosahedron]", "Au3": "6 Au (3 at 2.78, 2 at 2.81 and 1 at 2.82 Å), 4 Sn (1 at 3.22, 2 at 3.37 and 1 at 3.53 Å) and 2 Ca at 3.25 Å [icosahedron]", "Au4": "6 Au at 2.78 to 2.84 Å, 5 Sn (2 at 3.13, 1 at 3.22 and 2 at 3.37 Å) and 1 Ca at 3.30 Å [icosahedron]", "Sn1": "12 Au (6 at 3.13, 3 at 3.34 and 3 at 3.53 Å), 1 Sn at 3.29 Å and 3 Ca at 3.55 Å", "Sn2": "12 Au (3 at 3.22, 3 at 3.26 and 6 at 3.37 Å) and 4 Sn (1 at 3.29 and 3 at 3.35 Å)", "Sn3": "12 Au (3 at 3.22, 3 at 3.26 and 6 at 3.37 Å), 3 Sn at 3.35 Å and 1 Ca at 3.55 Å"}, "lowest_mixture_of_other_formulas": [{"formula": "AuSn", "space_group": "P6_3/mmc", "share_of_atoms": 0.5, "formation_energy_eV_per_atom": -0.13, "structure_is_from": "the Materials Project"}, {"formula": "CaAu6", "space_group": "C2/c", "share_of_atoms": 0.35, "formation_energy_eV_per_atom": -0.388, "structure_is_from": "OQMD"}, {"formula": "Ca2Au7", "space_group": "Cmcm", "share_of_atoms": 0.15, "formation_energy_eV_per_atom": -0.571, "structure_is_by_analogy": true}], "energy_above_that_mixture_meV_per_atom": 112}, "structure": {"cell": {"a": 5.589, "c": 27.656}, "sites": [["Ca", "3a", 0, 0, 0], ["Au", "3a", 0, 0, 0.1891], ["Au", "3a", 0, 0, 0.6882], ["Au", "9b", 0.166, 0.834, 0.2731], ["Au", "9b", 0.1674, 0.8326, 0.7709], ["Sn", "3a", 0, 0, 0.3867], ["Sn", "3a", 0, 0, 0.5057], ["Sn", "3a", 0, 0, 0.8716]], "relaxed_in": "r²SCAN", "before_relaxation": {"source": "a calculated one from the Alexandria database", "space_group": "R3m", "cell": {"a": 5.683, "c": 27.515}, "sites": [["Ca", "3a", 0, 0, 0], ["Au", "3a", 0, 0, 0.1892], ["Au", "3a", 0, 0, 0.6887], ["Au", "9b", 0.1659, 0.8341, 0.2732], ["Au", "9b", 0.1676, 0.8324, 0.7713], ["Sn", "3a", 0, 0, 0.3832], ["Sn", "3a", 0, 0, 0.5079], ["Sn", "3a", 0, 0, 0.871]]}}, "notes_on_the_results": {"notes": ["No lower state came from starting with parallel spins."]}, "run_times": {"relaxation_and_ground_state": ["The learned potential PET-MAD, first guess at the structure, which DFT may not use (12 atoms): 16 s on 4 vCPUs (AMD EPYC).", "r²SCAN single point, 4 runs (12 atoms): from 23 s (196 k-points, light settings) to 53 s (196 k-points, spin-polarised, light settings) on 4 vCPUs (Intel Xeon), summing to 2.8 min.", "r²SCAN relaxation, 2 runs (12 atoms): 21 s (392 k-points, 4 steps) and 22 s (196 k-points, 6 steps) on 16 vCPUs (Intel Xeon).", "r²SCAN single point with band energies (12 atoms, 196 k-points, bands at 98 k-points): 12 s on 16 vCPUs (AMD EPYC).", "r²SCAN single point with density of states (12 atoms, 108 k-points, 864-point k-mesh for the density of states): 22 s on 16 vCPUs (Intel Xeon).", "r²SCAN+SOC single point with density of states (12 atoms, 108 k-points, 864-point k-mesh for the density of states): 72 s on 16 vCPUs (Intel Xeon).", "Together these used 52 vCPU-minutes."]}}